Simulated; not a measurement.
{"series": "Core levels after adsorption of the compounds MH3 on bare cubic TaN(100), distorted", "what_changes": "the central atom M", "about": "These values are gathered from the members' own records, and the series may have further members that aren't given here. A pair of members is compared in the methods that have both. The methods disagree on it if two put it in opposite orders, each by more than any stated margin, and it's otherwise too close to tell if one is within that margin. Signs are counted likewise. A percentage is null where the mean size is within the margin. Agreement between methods doesn't show that they're right.", "quantities": [{"quantity": "shift of the named atom's line from the free molecule's, in eV", "methods_and_checks": ["Plane-wave PAW DFT in VASP 6.6.1, as the difference of total energies with and without a core hole, corrected on a surface for the hole's periodic images. Each functional takes the same structure, which r²SCAN+rVV10 in our DFT code relaxed, mostly from a learned potential's proposal. Each element's binding energies are tied to one measured line, so the functionals' agreement on their size shows little, and it's their changes between members that test them. The runs have a frozen core, and on our test molecules r²SCAN's 2p shifts of Al, Si, P and S were on average 6 to 7% larger than all-electron PySCF's, by up to 0.6 eV, and some metals' were off by as large a share or more. A small shift whose initial- and final-state parts nearly cancel can be off by a larger one. A member with unlike atoms of an element gives the sort that its note names. Unless the quantity names an element, that atom can be of another element from one member to the next, as the one that binds comes first. Outside metals each face has its own zero, its vacuum level, so a change of binding energy between faces includes that of their potentials, and spectra wouldn't show it as it stands. Members can differ in their site and coverage, and their own records have the known errors."], "members": [{"member": "PH3", "note": "2p3/2 of P in PH3, bonded to 3 H, and to Ta of the surface; counted from free PH3's P bonded to 3 H; its own record has a doubt; its sort is unchecked against measurements. Here the slab is probably too thin or too distorted, so Ta's lines may be off by 0.8 eV, which can be most of a shift, and others are less sure.", "r²SCAN": -1.91, "RPBE": -2.13, "PBEsol": -1.86}, {"member": "AsH3", "note": "3d5/2 of As in AsH3, bonded to 3 H, and to Ta of the surface; counted from free AsH3's As bonded to 3 H; its own record has a doubt; its sort is unchecked against measurements. Here the slab is probably too thin or too distorted, so Ta's lines may be off by 0.8 eV, which can be most of a shift, and others are less sure.", "r²SCAN": -1.94, "RPBE": -2.15, "PBEsol": -1.89}], "agreement": {"margin": 0.1, "all methods": {"on_each_member's_sign": {"agree": 2, "disagree": 0}, "on_each_pair's_order": {"agree": 0, "disagree": 0, "too_close_to_tell": 1}}, "RPBE against r²SCAN": {"on_each_member's_sign": {"agree": 2, "disagree": 0}, "on_each_pair's_order": {"agree": 0, "disagree": 0, "too_close_to_tell": 1}, "mean_difference": -0.215, "mean_absolute_difference_as_percent_of_the_mean_size": 11.2, "mean_absolute_difference_in_changes_between_members_as_percent_of_their_mean_size": null}, "PBEsol against r²SCAN": {"on_each_member's_sign": {"agree": 2, "disagree": 0}, "on_each_pair's_order": {"agree": 0, "disagree": 0, "too_close_to_tell": 1}, "mean_difference": 0.05, "mean_absolute_difference_as_percent_of_the_mean_size": 2.6, "mean_absolute_difference_in_changes_between_members_as_percent_of_their_mean_size": null}}}, {"quantity": "shift from the substrate's own line, of a surface atom that the species has changed, in eV", "methods_and_checks": ["Plane-wave PAW DFT in VASP 6.6.1, as the difference of total energies with and without a core hole, corrected on a surface for the hole's periodic images. Each functional takes the same structure, which r²SCAN+rVV10 in our DFT code relaxed, mostly from a learned potential's proposal. Each element's binding energies are tied to one measured line, so the functionals' agreement on their size shows little, and it's their changes between members that test them. The runs have a frozen core, and on our test molecules r²SCAN's 2p shifts of Al, Si, P and S were on average 6 to 7% larger than all-electron PySCF's, by up to 0.6 eV, and some metals' were off by as large a share or more. A small shift whose initial- and final-state parts nearly cancel can be off by a larger one. A member with unlike atoms of an element gives the sort that its note names. Unless the quantity names an element, that atom can be of another element from one member to the next, as the one that binds comes first. Outside metals each face has its own zero, its vacuum level, so a change of binding energy between faces includes that of their potentials, and spectra wouldn't show it as it stands. Members can differ in their site and coverage, and their own records have the known errors."], "members": [{"member": "PH3", "note": "4f7/2 of surface Ta bonded to 5 N, and to P of the species; its own record has a doubt; its sort is unchecked against measurements. Here the slab is probably too thin or too distorted, so Ta's lines may be off by 0.8 eV, which can be most of a shift, and others are less sure.", "r²SCAN": -0.22, "RPBE": -0.25, "PBEsol": -0.25}, {"member": "AsH3", "note": "4f7/2 of surface Ta bonded to 5 N, and to As of the species; its own record has a doubt; its sort is unchecked against measurements. Here the slab is probably too thin or too distorted, so Ta's lines may be off by 0.8 eV, which can be most of a shift, and others are less sure.", "r²SCAN": -0.22, "RPBE": -0.24, "PBEsol": -0.24}], "agreement": {"margin": 0.1, "all methods": {"on_each_member's_sign": {"agree": 2, "disagree": 0}, "on_each_pair's_order": {"agree": 0, "disagree": 0, "too_close_to_tell": 1}}, "RPBE against r²SCAN": {"on_each_member's_sign": {"agree": 2, "disagree": 0}, "on_each_pair's_order": {"agree": 0, "disagree": 0, "too_close_to_tell": 1}, "mean_difference": -0.025, "mean_absolute_difference_as_percent_of_the_mean_size": 11.4, "mean_absolute_difference_in_changes_between_members_as_percent_of_their_mean_size": null}, "PBEsol against r²SCAN": {"on_each_member's_sign": {"agree": 2, "disagree": 0}, "on_each_pair's_order": {"agree": 0, "disagree": 0, "too_close_to_tell": 1}, "mean_difference": -0.025, "mean_absolute_difference_as_percent_of_the_mean_size": 11.4, "mean_absolute_difference_in_changes_between_members_as_percent_of_their_mean_size": null}}}]}